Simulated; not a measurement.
{"formula": "KInPuCl5", "space_group": "P-1", "property": "effective masses", "method": {"name": "r²SCAN+rVV10 without spin–orbit coupling or phonons, as the bare bands' conductivity masses, averaged over each edge's carriers at 300 K", "program": "The DFT code and BoltzTraP2 26.3.1"}, "notes": ["A carrier's mass is the harmonic mean over directions.", "The distance to the next band is the least at one k-point, among the states within 0.1 eV of the edge.", "A density-of-states mass is that of one band with both spins which would hold as many carriers.", "The moments are held in their order, which a real crystal may have lost at 300 K. Another order, even of nearly the same energy, can halve or double a heavy mass.", "Values are capped at 50 mₑ. A heavier mass is only rough, and the interpolation's noise can make it far too light.", "In reality an actinide's 5f bands are much changed by spin–orbit coupling and by correlation, which are left out, so the figures for any edge that is made of them are only a rough guide.", "Coordinates of k are in the reciprocal axes of the conventional cell.", "The remaining notes are on the crystal's structure and ground state.", "A partly filled 5f shell has several states in r²SCAN, and a calculation can end in one that is up to 0.1 eV per atom above the lowest, with another gap and another ranking of the magnetic orders.", "r²SCAN puts the filled 5f levels of plutonium too high and the empty ones too low, so the real gap may be much wider than r²SCAN's, as it was by 1.5 to 2 eV in our tests of three dioxides.", "With spin–orbit coupling a gap in r²SCAN+rVV10 is usually too narrow, so it needn't be nearer the real one than the gap without.", "r²SCAN+rVV10 can choose the wrong magnetic order, or give one to a crystal that really has none."], "caution": "Some of these results are doubtful; see the notes after them.", "values": {"electron_mass_mₑ": "over 50", "electron_masses_by_direction_mₑ": {"along c": 26, "at 2° from a": "over 50", "at 2° from the normal to the ac plane": "over 50"}, "electron_density_of_states_mass_mₑ": 11, "effective_density_of_conduction_states_at_300_K_per_cm3": 8.7e+20, "conduction_bottom_at": "zone-boundary point k = (0, 0.5, 0)", "distance_to_the_next_conduction_band_of_its_spin_eV": 0.05, "distance_to_the_conduction_bottom_of_the_other_spin_eV": 1.61, "hole_mass_mₑ": "over 50", "hole_masses_by_direction_mₑ": {"at 2° from c": "over 50", "at 21° from the normal to the ac plane": "over 50", "at 2° from the normal to the bc plane": "over 50"}, "hole_density_of_states_mass_mₑ": 19, "effective_density_of_valence_states_at_300_K_per_cm3": 2.1e+21, "valence_top_at": "Γ", "distance_to_the_next_valence_band_of_its_spin_eV": 0.03, "distance_to_the_valence_top_of_the_other_spin_eV": 1.2}, "structure": {"cell": {"a": 7.208, "b": 7.245, "c": 10.954, "alpha": 112.97, "beta": 90.34, "gamma": 107.76}, "sites": [["K", "2i", 0.3267, 0.6902, 0.1709], ["In", "2i", 0.3161, 0.6776, 0.689], ["Pu", "1a", 0, 0, 0], ["Pu", "1b", 0, 0, 0.5], ["Cl", "2i", 0.1038, 0.6509, 0.4147], ["Cl", "2i", 0.1069, 0.65, 0.9117], ["Cl", "2i", 0.082, 0.0368, 0.2602], ["Cl", "2i", 0.3755, 0.2419, 0.03], ["Cl", "2i", 0.3692, 0.2716, 0.6085]], "relaxed_in": "r²SCAN+rVV10", "starting_structure": "a calculated one from the Alexandria database"}, "ground_state": {"method": "r²SCAN+rVV10", "program": "dft", "energy_above_hull_meV_per_atom": 70, "magnetic_order": "ferromagnetic", "kind_of_order_is_decided_in_this_method": false}, "notes_on_the_results": {"notes": ["Electrons, whose edge lies at the zone-boundary point k = (0, 0.5, 0): 25.6 mₑ along c, 120 at 2° from a and 550 at 2° from the normal to the ac plane, with a harmonic mean of 61. Their density-of-states mass, that of one band with both spins which would hold as many carriers as all their valleys do, is 10.6 mₑ. At the edge's own wavevector, the next band of its spin lies 0.12 eV higher. Among the states within 0.1 eV of the edge, that vertical distance falls to about 0.05 eV. The other spin's edge lies about 1.61 eV higher.", "The valence band comes within 0.02 eV of its top at the zone-boundary point k = (0, 0.5, 0) too.", "Holes, whose edge lies at Γ: 750 mₑ at 2° from c, 1700 at 21° from the normal to the ac plane and 8900 at 2° from the normal to the bc plane, with a harmonic mean of 1500. Their band comes within 0.02 eV of that edge at the zone-boundary point k = (0, 0.5, 0), where the gap counts as direct. Their density-of-states mass, that of one band with both spins which would hold as many carriers as all their valleys do, is 19.1 mₑ. At the edge's own wavevector, the next band of its spin lies 0.03 eV lower. Among the states within 0.1 eV of the edge, that vertical distance is no smaller. The other spin's edge lies about 1.20 eV lower.", "HSE06 puts a band edge in another valley, so the masses may differ from these.", "The gap of these bands, 1.01 eV, is well under HSE06's, 3.28, so their edges may be other states than the real ones, or have other shapes.", "The remaining notes are on the crystal's structure and ground state.", "The crystal's relaxation moved far from the starting structure.", "The ground state's moments on plutonium are the spins alone, without the orbital moments that spin–orbit coupling brings. The real moments on plutonium, and their order, may be quite different, or they may vanish.", "The magnetic order is undecided, since the lowest states are too close to rank with confidence.", "The magnetic order is in doubt, since the runs that ranked the orders may have filled the orbitals differently."], "on_the_method": {"known_error": "We have no test on magnets or on bands as narrow as its electrons' and holes', whose masses depend strongly on the functional, and whose real carriers often hop as small polarons."}}, "run_times": {"this_property": ["r²SCAN+rVV10 single point with band energies, 4 runs (16 atoms, 80 k-points, spin-polarised): from 7.9 min (bands at 62 k-points) to 10 min (bands at 320 k-points) on 16 vCPUs (Intel Xeon), summing to 35 min.", "BoltzTraP2, band interpolation and Boltzmann transport (16 atoms, 10 bands, 115 irreducible k-points): 5 s on 4 vCPUs (AMD EPYC).", "Together these used 9.5 vCPU-hours."]}}